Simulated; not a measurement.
{"formula": "BaMg2N2", "space_group": "P-3m1", "property": "electric field gradients and quadrupole couplings", "method": {"name": "r²SCAN", "program": "dft", "known_error": "In our tests on 74 crystals, 83 quadrupole couplings of various elements lay typically 10% from the measured ones, and within 25% four times in five, though small ones can be far off."}, "notes": ["The gradients are for atoms at rest. Vzz is the tensor's principal value of largest size. A coupling is the size of eQVzz/h, for the isotope's tabulated quadrupole moment Q (Stone, IAEA, INDC(NDS)-0833, 2021).", "The remaining notes are on the crystal's structure and ground state.", "The gap in r²SCAN is typically 20 to 30% too narrow, by our tests."], "structure": {"cell": {"a": 3.679, "c": 6.701}, "sites": [["Ba", "1a", 0, 0, 0], ["Mg", "2d", "1/3", "2/3", 0.3775], ["N", "2d", "1/3", "2/3", 0.7057]], "relaxed_in": "r²SCAN", "starting_structure": "a calculated one from the Open Quantum Materials Database"}, "values": {"sites": {"Ba": {"Vzz_1e21_V_per_m2": -21.8, "asymmetry": 0.0, "isotope": "137Ba", "quadrupole_coupling_size_MHz": 124, "highest_NQR_line_MHz": 62.2}, "Mg": {"Vzz_1e21_V_per_m2": 0.67, "asymmetry": 0.0, "isotope": "25Mg", "quadrupole_coupling_size_MHz": 3.21, "highest_NQR_line_MHz": 0.964}, "N": {"Vzz_1e21_V_per_m2": -0.23, "asymmetry": 0.0, "Vzz_axis": "along c (towards a neighbouring Mg)", "isotope": "14N", "quadrupole_coupling_size_MHz": 0.111, "highest_NQR_line_MHz": 0.084}}}, "ground_state": {"method": "r²SCAN", "program": "dft", "energy_above_hull_meV_per_atom": 79, "magnetic_order": "none"}, "notes_on_the_results": {"notes": ["By Löwdin's projections, N's p orbital along the axis of Vzz holds 1.57 electrons, and the two across it 1.58 each on average. These counts move charge from anions to cations, so they compare only between sites with like neighbours, and to about 0.03 electron. In our tests an imbalance of under 0.2 electron followed the gradient poorly."]}, "run_times": {"this_property": ["r²SCAN single point with electric field gradients (5 atoms, 576 k-points): 6 s on 4 vCPUs (AMD EPYC).", "r²SCAN single point (5 atoms, 576 k-points): 5 s on 4 vCPUs (AMD EPYC).", "Together these used 44 vCPU-seconds."]}}